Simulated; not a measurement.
{"formula": "RbKRe2O8", "space_group": "C2/m", "property": "effective masses", "method": {"name": "r²SCAN without spin–orbit coupling or phonons, as the bare bands' conductivity masses, averaged over each edge's carriers at 300 K", "program": "The DFT code and BoltzTraP2 26.3.1"}, "notes": ["A carrier's mass is the harmonic mean over directions.", "The distance to the next band is the least at one k-point, among the states within 0.1 eV of the edge.", "Spin–orbit coupling on its heavy atoms can change the masses markedly.", "Coordinates of k are in the reciprocal axes of the conventional cell.", "The remaining notes are on the crystal's structure and ground state.", "The gap in r²SCAN is typically 20 to 30% too narrow, by our tests."], "caution": "Some of these results are doubtful; see the notes after them.", "values": {"electron_mass_mₑ": 5.8, "electron_masses_by_direction_mₑ": {"at 9° from c": 4.0, "at 9° from the normal to the bc plane": 6.2, "along b": 9.8}, "electron_density_of_states_mass_mₑ": 11, "effective_density_of_conduction_states_at_300_K_per_cm3": 9.4e+20, "conduction_bottom_at": "zone-boundary point k = (0.5, 0.5, −0.5)", "distance_to_the_next_conduction_band_eV": 0.0, "hole_mass_mₑ": 5.6, "hole_masses_by_direction_mₑ": {"at 8° from the normal to the ab plane": 3.4, "along b": 8.5, "at 8° from a": 8.7}, "hole_density_of_states_mass_mₑ": 9.4, "effective_density_of_valence_states_at_300_K_per_cm3": 7.2e+20, "valence_top_at": "zone-boundary point k = (1, 0, −0.5)", "distance_to_the_next_valence_band_eV": 0.0}, "structure": {"cell": {"a": 10.998, "b": 6.044, "c": 7.246, "beta": 112.05}, "sites": [["Rb", "2a", 0, 0, 0], ["K", "2d", 0, 0.5, 0.5], ["Re", "4i", 0.2191, 0, 0.6982], ["O", "4i", 0.1553, 0, 0.4398], ["O", "4i", 0.3885, 0, 0.7848], ["O", "8j", 0.1628, 0.2311, 0.7818]], "relaxed_in": "r²SCAN", "starting_structure": "a calculated one from the Alexandria database"}, "ground_state": {"method": "r²SCAN", "program": "dft", "energy_above_hull_meV_per_atom": 42, "magnetic_order": "none"}, "notes_on_the_results": {"on_the_method": {"known_error": "We have no test on bands as narrow as its electrons' and holes', whose masses depend strongly on the functional, and whose real carriers often hop as small polarons."}}, "run_times": {"this_property": ["r²SCAN single point with band energies, 5 runs (12 atoms, 48 k-points): from 8 s (bands at 171 k-points) to 23 s (bands at 320 k-points) on 16 vCPUs (Intel Xeon), summing to 86 s.", "BoltzTraP2, band interpolation and Boltzmann transport (12 atoms, 10 bands, 502 irreducible k-points): 8 s on 4 vCPUs (AMD EPYC).", "Together these used 23 vCPU-minutes."]}}